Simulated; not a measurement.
{"formula": "C10H13Cl3CoN4", "space_group": "Cc", "property": "Bader charges", "method": {"name": "r²SCAN+rVV10, with Bader's analysis of the density", "program": "our DFT code", "known_error": "In our tests on over 100 crystals, our DFT code's and VASP's mean charges of an element differed by 0.01 e in the median, and by about 0.3 e at most, in perchlorates, where our DFT code's match a calculation with all the electrons."}, "notes": ["Sites are numbered by element in the order of the structure's list, and are given only where an element's atoms differ by 0.05 e or more.", "A Bader charge is not an oxidation state: in a salt it's usually smaller, and in an alloy it also counts how the atoms share the space.", "Our own script averages the atoms' charges, and gives any maximum of the density on a bond between two like atoms of a non-metal or metalloid to those atoms.", "The remaining notes are on the crystal's structure and ground state.", "Without a U, the gap in r²SCAN+rVV10 of a compound with moments on an open d shell can be several times too narrow.", "r²SCAN+rVV10 can choose the wrong magnetic order, or give one to a crystal that really has none."], "caution": "The crystal's structure or ground state is in some doubt; see the notes after the results.", "values": {"mean_charges_e": {"Co": 1.17, "C": 0.31, "N": -1.33, "H": 0.24, "Cl": -0.69}, "charges_of_unlike_sites_e": {"C1": 0.47, "C2": -0.01, "C3": 1.07, "C4": -0.03, "C5": -0.01, "C6": -0.01, "C7": 0.01, "C8": 0.04, "C9": 1.11, "C10": 0.43, "H1": 0.06, "H2": 0.46, "H3": 0.09, "H4": 0.47, "H5": 0.08, "H6": 0.12, "H7": 0.09, "H8": 0.08, "H9": 0.48, "H10": 0.48, "H11": 0.15, "H12": 0.48, "H13": 0.09}, "mean_basin_volumes_Å3": {"Co": 12.2, "C": 10.0, "N": 14.6, "H": 5.1, "Cl": 32.9}}, "structure": {"cell": {"a": 12.592, "b": 7.997, "c": 13.89, "beta": 106.19}, "sites": [["Co", "4a", 0.0011, 0.1576, 0.0028], ["C", "4a", 0.0092, 0.4477, 0.1256], ["C", "4a", 0.0282, 0.4485, 0.7074], ["C", "4a", 0.0511, 0.2092, 0.2252], ["C", "4a", 0.0615, 0.4794, 0.3029], ["C", "4a", 0.0729, 0.309, 0.3122], ["C", "4a", 0.244, 0.2217, 0.5937], ["C", "4a", 0.2515, 0.3918, 0.5855], ["C", "4a", 0.2699, 0.1444, 0.6882], ["C", "4a", 0.2855, 0.4902, 0.6728], ["C", "4a", 0.3037, 0.2419, 0.7717], ["N", "4a", 0.021, 0.2795, 0.1328], ["N", "4a", 0.0582, 0.0415, 0.2325], ["N", "4a", 0.2955, 0.3445, 0.1713], ["N", "4a", 0.3106, 0.4101, 0.7626], ["H", "4a", 0.0169, 0.3151, 0.6965], ["H", "4a", 0.0403, 0.03, 0.6699], ["H", "4a", 0.0771, 0.442, 0.8688], ["H", "4a", 0.0906, 0.0131, 0.8001], ["H", "4a", 0.0954, 0.2479, 0.3846], ["H", "4a", 0.22, 0.145, 0.5269], ["H", "4a", 0.2341, 0.4542, 0.5137], ["H", "4a", 0.265, 0.0106, 0.696], ["H", "4a", 0.2751, 0.2846, 0.1044], ["H", "4a", 0.3214, 0.2791, 0.2365], ["H", "4a", 0.3267, 0.1949, 0.8477], ["H", "4a", 0.3373, 0.4783, 0.8268], ["H", "4a", 0.4828, 0.0028, 0.5499], ["Cl", "4a", 0.1601, 0.1629, 0.958], ["Cl", "4a", 0.3637, 0.2018, 0.3933], ["Cl", "4a", 0.4541, 0.3862, 0.0037]], "relaxed_in": "r²SCAN+rVV10", "starting_structure": "a measured one from the Crystallography Open Database"}, "ground_state": {"method": "r²SCAN+rVV10", "program": "our DFT code", "energy_above_hull_meV_per_atom": 168, "magnetic_order": "ferromagnetic", "kind_of_order_is_decided_in_this_method": false}, "notes_on_the_results": {"notes": ["The remaining notes are on the crystal's structure and ground state.", "Its volume ends 7% smaller than in the measured structure from which it began. The calculation leaves out thermal and zero-point expansion.", "The magnetic order is undecided, since the lowest states are too close to rank with confidence. The spins lie 7.4 Å or more apart and hardly couple, so they would be paramagnetic at all but the lowest temperatures.", "The gap depends on the order: in r²SCAN+rVV10 and on the same k-points, another state, with opposed spins and no net moment, has a gap that is 0.07 eV wider."]}, "run_times": {"this_property": ["Our DFT code, r²SCAN+rVV10 single point with Bader charges (62 atoms, 64 k-points, spin-polarised): 4.0 min on 16 vCPUs (Intel Xeon)."]}}